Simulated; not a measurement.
{"formula": "CaLa2FeO6", "space_group": "P-1", "property": "band gap and magnetic moments under pressure", "method": {"name": "r²SCAN+U (U = 2.5 eV on Fe), from cells of slightly less and more volume with the shape and atoms relaxed, at 0 K", "program": "dft", "known_error": "In our tests of r²SCAN on nine mostly stiff crystals without moments, the gap's dE/d ln V was on average 1.0 eV from the measured one and its dE/dP 7 meV per GPa, though a soft crystal's error per GPa can be many times that, and those tests say nothing of a magnet's slopes."}, "notes": ["The remaining notes are on the crystal's structure and ground state.", "The crystal's structure is within 0.1 Å of space group R-3.", "In our tests on oxides, the gap in r²SCAN with a U missed measured ones by 0.5 eV on average, and was about as often too wide as too narrow.", "r²SCAN+U can choose the wrong magnetic order, or give one to a crystal that really has none.", "With a U, an order of the d orbitals can distort a crystal far more than it really does."], "values": {"gap_slope_with_pressure_meV_per_GPa": 25.1, "gap_slope_with_log_volume_eV": -3.52, "least_direct_gap_slope_with_log_volume_eV": -3.51, "log_moment_slope_with_log_volume": 0.72, "hydrostatic_bulk_modulus_GPa": 140}, "structure": {"cell": {"a": 5.545, "b": 5.576, "c": 5.586, "alpha": 62.3, "beta": 62.54, "gamma": 62.58}, "sites": [["Ca", "1a", 0, 0, 0], ["La", "2i", 0.2572, 0.2595, 0.2567], ["Fe", "1h", 0.5, 0.5, 0.5], ["O", "2i", 0.1862, 0.7135, 0.3575], ["O", "2i", 0.2831, 0.6428, 0.8155], ["O", "2i", 0.3598, 0.186, 0.7147]], "relaxed_in": "r²SCAN+U (U = 2.5 eV on Fe)", "starting_structure": "a calculated one from the Materials Project"}, "ground_state": {"method": "r²SCAN+U", "program": "dft", "energy_above_hull_meV_per_atom": 93, "band_gap_eV": 2.03, "magnetic_order": "antiferromagnetic"}, "notes_on_the_results": {"notes": ["With 2% less and more volume (steps of 0.02 in ln V), and the shape and atoms relaxed, in the same magnetic order, the pressure changes by +2.97 and −2.64 GPa, which is a bulk modulus of 140 GPa. Each 1% of volume changes a by 0.33%, b by 0.33% and c by 0.36%, and the angles too.", "The r²SCAN+U gap changes by +69 meV when squeezed and by −72 meV when stretched, so dE/d ln V is −3.52 eV and dE/dP is 25.1 meV per GPa.", "The gap stays direct, so the least direct gap has nearly the same slope.", "The integral of the spin density's size, which is 0.25 μB per atom, changes by −1.37% when squeezed and by +1.52% when stretched, so d ln m/d ln V is 0.72.", "The remaining notes are on the crystal's structure and ground state.", "The crystal's relaxation began in space group R-3 with 10 atoms in the primitive cell, and didn't keep that symmetry.", "Another structure of this formula, one from the Materials Project in space group P-1, lies 21 meV per atom below the crystal."]}, "run_times": {"this_property": ["r²SCAN+U relaxation in a fixed cell, 11 runs (20 atoms, 160 k-points, spin-polarised): from 27 s (1 step) to 5.1 min (5 steps) on 16 vCPUs, summing to 31 min.", "r²SCAN+U single point with band energies, 3 runs (20 atoms, 160 k-points, spin-polarised): from 56 s (bands at 84 k-points) to 68 s (bands at 83 k-points) on 16 vCPUs (Intel Xeon), summing to 3.1 min.", "Together these used 9.2 vCPU-hours."]}}